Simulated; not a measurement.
{"formula": "Ho2MgSe4", "space_group": "Fd-3m", "property": "Bader charges", "method": {"name": "r²SCAN+rVV10, with Bader's analysis of the density", "program": "our DFT code", "known_error": "In our tests on ten compounds of lanthanides with 4f in the core, our DFT code's charge on the lanthanide was 0.03 to 0.08 e higher than VASP's, and no other element's differed by more."}, "notes": ["A Bader charge is not an oxidation state: in a salt it's usually smaller, and in an alloy it also counts how the atoms share the space.", "Our own script averages the atoms' charges, and gives any maximum of the density on a bond between two like atoms of a non-metal or metalloid to those atoms.", "The remaining notes are on the crystal's structure and ground state.", "Ho is calculated as trivalent, with its 4f electrons held in the core, so their moment and levels are left out. Its PAW file is pslibrary's, regenerated with an added f projector that was set by agreement with VASP.", "The gap in r²SCAN+rVV10 is typically 20 to 30% too narrow, by our tests."], "caution": "The crystal's structure or ground state is in some doubt; see the notes after the results.", "structure": {"origin_choice": 2, "cell": {"a": 11.526}, "sites": [["Ho", "16c", 0, 0, 0], ["Mg", "8b", 0.375, 0.375, 0.375], ["Se", "32e", 0.2455, 0.2455, 0.2455]], "relaxed_in": "r²SCAN+rVV10", "starting_structure": "a calculated one from the Materials Project"}, "values": {"mean_charges_e": {"Ho": 1.91, "Mg": 1.66, "Se": -1.37}, "mean_basin_volumes_Å3": {"Ho": 15.8, "Mg": 7.1, "Se": 38.2}}, "ground_state": {"method": "r²SCAN+rVV10", "program": "our DFT code", "energy_above_hull_meV_per_atom": 6, "magnetic_order_without_4f_moments": "none"}, "notes_on_the_results": {"notes": ["The remaining notes are on the crystal's structure and ground state.", "Learned potentials relaxed some other structures of this formula and put them higher, and DFT didn't calculate them, so one may still be lower."]}, "run_times": {"this_property": ["Our DFT code, r²SCAN+rVV10 single point with Bader charges (14 atoms, 5×5×5 k-mesh): 26 s on 4 vCPUs (AMD EPYC)."]}}